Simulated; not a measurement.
{"conductor": "Mo (bcc)", "boundary": "Σ3 (110) twist boundary", "disorientation_deg": 60.0, "guest": "H", "series": ["The resistance that guests add to the Σ3 (110) twist boundary of Mo (bcc)", "The resistance that H adds to conductors' grain boundaries"], "method": "Landauer transmission at zero bias between two semi-infinite perfect crystals, from plane-wave PAW DFT in our DFT code, in r²SCAN, PBEsol and LAK (the meta-GGA of Lebeda, Aschebrock and Kümmel), all on one structure. The junction's potential comes from a slab of 70 atoms, with about 15 Å or more of each crystal, k-points that span 38 Å or more, a Gaussian smearing of 0.1 eV and no search for lower electronic states. Each crystal's potential comes from a bulk run of its own. The plane waves fade out smoothly around 510 eV in r²SCAN, 480 eV in PBEsol and 570 eV in LAK. The conductance per area, G, is averaged over the electrons' energies at 300 K, with the atoms at rest, and is summed over 1,580 inequivalent k-points in r²SCAN, which the program refined. With G₁ and G₂ the perfect crystals' ballistic conductances, the specific resistance is 1/G − (1/G₁ + 1/G₂)/2, a formula that takes the arriving electrons' directions to be randomised. 1 fΩ m² is 10⁻¹⁵ Ω m². Those sizes and methods are of the cell with 4.75 guests per nm². The clean boundary has the same cutoffs, in its own repeat.", "structure_found_by": "The clean boundary is flat, ordered and at 0 K. 2,604 trials on interatomic potentials, ranked by the learned potential PET-MAD, proposed its forms. r²SCAN relaxed the best in a periodic bicrystal, whose boundaries are about 15 Å apart, and this is the lowest that ended soundly, or the simplest that ties with it. It was then set between two perfect crystals at r²SCAN's lattice, which were held at the offset of that bicrystal's grains, and r²SCAN relaxed the 20 Å between them again, in a slab with about 7 Å or more of each. At 1.19 guests per nm², a learned potential proposed the guest's sites, r²SCAN relaxed 8 of them, and the lowest sound one was taken. Each denser cell starts from that site in a smaller repeat, with no new search, so it needn't be the lowest form at its coverage, and whether it would form wasn't calculated. Every cell was relaxed as a bicrystal with guests at one of its two boundaries, whose grains could part and slide, and then between perfect crystals as the clean one was. The guests are an ordered array, and not a random one. The dilute guest had no moment over 0.1 μB, so no cell has spin.", "tests": "On 15 ordered grain boundaries in 11 conductors, 25 Å of each crystal in the slab changed the resistance by at most 0.5%. Relaxing a region about 10 Å thicker around each of those boundaries changed its resistance by at most 2%. As a second code, SIESTA with TBtrans repeated 200 of our smaller ordered boundaries in PBEsol, on the same structures and by the same formula. Of those, 95 had a guest, and 183 were drawn at random. It gave no result on 2 more. Our DFT code's whole resistance differed from SIESTA's by a median 1.3%, and by at most 20%. In seven null tests, in which the guest was the host's own atom in a shaken supercell, the resistance came within 1.5% of the clean boundary's, and our margin for a real change is twice that. Without the refined run, what the guests add in the main method moved by a median 0.2% of the clean boundary's resistance, and by at most 3%, in 51 cells of 19 cases. A null test at copper's coherent twin was then 3.6% off, so without that run the margin is 7% at a boundary that reflects under a tenth.", "lab_check": "We found no usable measurement of what a known amount of an impurity adds to a boundary's resistance. On elemental metals' clean boundaries this method missed its lab check, as in earlier studies, since real polycrystals resisted up to several times as much.", "the_dilute_site": {"about": "In r²SCAN, PBEsol and RPBE, on r²SCAN's structures, scaled to each method's lattice, at a fixed length and at 0 K. A negative energy favours the boundary over the guest's lowest site in the bulk. In 20 tests, twice the area moved such an energy by about 0.04 eV on average (3 to 6% of the mean size), and by 0.2 eV at most. The lab check above isn't of these energies.", "sort": "an added atom", "distance_from_the_boundary's_plane_A": 0.09, "segregation_energy_eV": {"r²SCAN": -0.56, "PBEsol": -0.59, "RPBE": -0.52}}, "by_coverage": [{"guests_per_nm2": 1.19, "guests'_spacing_along_their_rows_and_between_those_A": [9.5, 8.9], "doubts": ["Some of these results are doubtful; see the notes after them."], "results": {"r²SCAN": {"specific_resistance_fOhm_m2": 0.775, "conductance_per_fOhm_m2": 0.6099, "perfect_crystal's_ballistic_conductance_per_fOhm_m2": 1.16, "percent_of_channels_reflected": 47.3, "percent_that_must_reflect_for_want_of_a_channel_at_the_same_wavevector_of_this_cell": 7.0, "program's_estimate_of_the_k_sum's_error_in_the_conductance_percent": 0.7}, "PBEsol": {"specific_resistance_fOhm_m2": 0.749, "conductance_per_fOhm_m2": 0.6311, "perfect_crystal's_ballistic_conductance_per_fOhm_m2": 1.2, "percent_of_channels_reflected": 47.3, "percent_that_must_reflect_for_want_of_a_channel_at_the_same_wavevector_of_this_cell": 6.0, "program's_estimate_of_the_k_sum's_error_in_the_conductance_percent": 0.7}, "LAK": {"specific_resistance_fOhm_m2": 0.811, "conductance_per_fOhm_m2": 0.5846, "perfect_crystal's_ballistic_conductance_per_fOhm_m2": 1.11, "percent_of_channels_reflected": 47.4, "percent_that_must_reflect_for_want_of_a_channel_at_the_same_wavevector_of_this_cell": 7.0, "program's_estimate_of_the_k_sum's_error_in_the_conductance_percent": 0.7}}, "clean_boundary's_specific_resistance_fOhm_m2": {"r²SCAN": 0.76, "PBEsol": 0.741, "LAK": 0.792}, "added_resistance_fOhm_m2": {"r²SCAN": 0.015, "PBEsol": 0.008, "LAK": 0.02}, "added_as_percent_of_the_clean": {"r²SCAN": 2, "PBEsol": 1, "LAK": 2}, "agreement": "The change is within our margin of 3% in every method.", "in_r²SCAN": {"guest's_neighbours_within_1.25_times_its_shortest_bonds_A": {"Mo": [1.95, 1.96, 2.0, 2.01, 2.04]}, "widening_over_the_clean_boundary_A": 0.02, "grains'_slide_from_the_start_A": 0.03, "largest_change_in_a_distance_under_3.5_A_from_the_start_A": 0.01, "guest's_Bader_charge_e": -0.49}, "notes_on_the_results": {"doubts": ["In r²SCAN and PBEsol and LAK this cell or the clean one lacks the second, refined self-consistent run, so their difference is less sure."]}}, {"guests_per_nm2": 2.37, "guests'_spacing_along_their_rows_and_between_those_A": [5.5, 7.7], "doubts": ["Some of these results are doubtful; see the notes after them."], "results": {"r²SCAN": {"specific_resistance_fOhm_m2": 0.798, "conductance_per_fOhm_m2": 0.6015, "perfect_crystal's_ballistic_conductance_per_fOhm_m2": 1.16, "percent_of_channels_reflected": 48.0, "percent_that_must_reflect_for_want_of_a_channel_at_the_same_wavevector_of_this_cell": 8.0, "program's_estimate_of_the_k_sum's_error_in_the_conductance_percent": 0.7}, "PBEsol": {"specific_resistance_fOhm_m2": 0.772, "conductance_per_fOhm_m2": 0.6223, "perfect_crystal's_ballistic_conductance_per_fOhm_m2": 1.2, "percent_of_channels_reflected": 48.0, "percent_that_must_reflect_for_want_of_a_channel_at_the_same_wavevector_of_this_cell": 8.0, "program's_estimate_of_the_k_sum's_error_in_the_conductance_percent": 0.7}, "LAK": {"specific_resistance_fOhm_m2": 0.835, "conductance_per_fOhm_m2": 0.5765, "perfect_crystal's_ballistic_conductance_per_fOhm_m2": 1.11, "percent_of_channels_reflected": 48.1, "percent_that_must_reflect_for_want_of_a_channel_at_the_same_wavevector_of_this_cell": 9.0, "program's_estimate_of_the_k_sum's_error_in_the_conductance_percent": 0.7}}, "clean_boundary's_specific_resistance_fOhm_m2": {"r²SCAN": 0.76, "PBEsol": 0.741, "LAK": 0.792}, "added_resistance_fOhm_m2": {"r²SCAN": 0.038, "PBEsol": 0.031, "LAK": 0.043}, "added_as_percent_of_the_clean": {"r²SCAN": 5, "PBEsol": 4, "LAK": 5}, "agreement": "All 3 methods with a value have it raise the resistance, by 4% to 5%.", "in_r²SCAN": {"guest's_neighbours_within_1.25_times_its_shortest_bonds_A": {"Mo": [1.96, 1.96, 2.0, 2.0, 2.04]}, "widening_over_the_clean_boundary_A": 0.04, "grains'_slide_from_the_start_A": 0.05, "largest_change_in_a_distance_under_3.5_A_from_the_start_A": 0.05, "guest's_Bader_charge_e": -0.49}, "notes_on_the_results": {"doubts": ["In r²SCAN and PBEsol and LAK this cell or the clean one lacks the second, refined self-consistent run, so their difference is less sure."]}}, {"guests_per_nm2": 4.75, "guests'_spacing_along_their_rows_and_between_those_A": [2.7, 7.7], "doubts": ["Some of these results are doubtful; see the notes after them."], "results": {"r²SCAN": {"specific_resistance_fOhm_m2": 0.86, "conductance_per_fOhm_m2": 0.5798, "perfect_crystal's_ballistic_conductance_per_fOhm_m2": 1.16, "percent_of_channels_reflected": 49.9, "percent_that_must_reflect_for_want_of_a_channel_at_the_same_wavevector_of_this_cell": 11.0, "program's_estimate_of_the_k_sum's_error_in_the_conductance_percent": 0.7}, "PBEsol": {"specific_resistance_fOhm_m2": 0.825, "conductance_per_fOhm_m2": 0.6023, "perfect_crystal's_ballistic_conductance_per_fOhm_m2": 1.2, "percent_of_channels_reflected": 49.7, "percent_that_must_reflect_for_want_of_a_channel_at_the_same_wavevector_of_this_cell": 11.0, "program's_estimate_of_the_k_sum's_error_in_the_conductance_percent": 0.6}, "LAK": {"specific_resistance_fOhm_m2": 0.911, "conductance_per_fOhm_m2": 0.5522, "perfect_crystal's_ballistic_conductance_per_fOhm_m2": 1.11, "percent_of_channels_reflected": 50.3, "percent_that_must_reflect_for_want_of_a_channel_at_the_same_wavevector_of_this_cell": 11.0, "program's_estimate_of_the_k_sum's_error_in_the_conductance_percent": 0.7}}, "clean_boundary's_specific_resistance_fOhm_m2": {"r²SCAN": 0.76, "PBEsol": 0.741, "LAK": 0.792}, "added_resistance_fOhm_m2": {"r²SCAN": 0.101, "PBEsol": 0.084, "LAK": 0.119}, "added_as_percent_of_the_clean": {"r²SCAN": 13, "PBEsol": 11, "LAK": 15}, "agreement": "All 3 methods with a value have it raise the resistance, by 11% to 15%.", "in_r²SCAN": {"guest's_neighbours_within_1.25_times_its_shortest_bonds_A": {"Mo": [1.96, 1.97, 2.01, 2.01, 2.08, 2.42]}, "widening_over_the_clean_boundary_A": 0.07, "grains'_slide_from_the_start_A": 0.09, "largest_change_in_a_distance_under_3.5_A_from_the_start_A": 0.08, "guest's_Bader_charge_e": -0.49}, "notes_on_the_results": {"doubts": ["In r²SCAN and PBEsol and LAK this cell or the clean one lacks the second, refined self-consistent run, so their difference is less sure."]}}], "the_boundary": {"about": "In r²SCAN, for the clean boundary in the periodic bicrystal. A bond joins atoms within 3.8 Å. An atom is disturbed if its neighbours lie, as a root mean square, over a tenth of the shortest bond from their places in either grain.", "lattice_constants_A": [3.151, 3.151, 3.151], "energy_J_m2": 0.673, "excess_volume_A3_per_A2": 0.07, "repeat's_area_A2": 21.1, "the_boundary's_plane_is": "no mirror or glide plane", "disturbed_atoms_per_nm2": 28.5, "net_bonds_missing_per_nm2": 0.0, "shortest_distances_A": {"bicrystal": {"Mo–Mo": 2.7}, "bulk": {"Mo–Mo": 2.73}}}, "structure_at_4.75_guests_per_nm2": {"guest's_place_among_the_atoms_between_counted_from_0": 15, "repeat_in_the_plane_A": [[7.7178, 0.0, 0.0], [0.0, 2.7287, 0.0]], "lower_crystal": {"fills_the_heights_below_A": 3.386, "vectors_A": [[0.0, -2.7287, 0.0], [2.5726, 0.9096, 0.0], [-1.2863, 0.9096, 2.2279]], "atoms_A": [["Mo", 5.138, 0.46, 6.728]]}, "atoms_between_A": [["Mo", 6.425, 2.279, 4.502], ["Mo", 1.279, 0.459, 4.502], ["Mo", 3.852, 1.369, 4.503], ["Mo", 2.567, 2.278, 6.727], ["Mo", 5.137, 0.46, 6.728], ["Mo", -0.007, 1.369, 6.728], ["Mo", 1.281, 0.457, 8.953], ["Mo", 6.421, 2.281, 8.956], ["Mo", 3.855, 1.369, 8.963], ["Mo", 7.706, 1.37, 11.162], ["Mo", 2.571, 2.276, 11.175], ["Mo", 5.138, 0.46, 11.191], ["Mo", 1.254, 0.419, 13.348], ["Mo", 6.44, 2.286, 13.399], ["Mo", 3.878, 1.387, 13.462], ["H", 2.113, 1.75, 14.509], ["Mo", 0.051, 1.373, 15.722], ["Mo", 5.203, 2.281, 15.791], ["Mo", 2.661, 0.417, 15.846], ["Mo", 6.503, 0.452, 17.995], ["Mo", 1.351, 2.267, 18.011], ["Mo", 3.935, 1.364, 18.026], ["Mo", 0.066, 1.361, 20.223], ["Mo", 5.219, 2.273, 20.23], ["Mo", 2.639, 0.449, 20.233], ["Mo", 1.352, 2.269, 22.461], ["Mo", 3.926, 1.36, 22.46], ["Mo", 6.5, 0.451, 22.461]], "upper_crystal": {"fills_the_heights_above_A": 23.575, "vectors_A": [[2.5726, -0.9096, 0.0], [0.0, 2.7287, 0.0], [-1.2863, -0.9096, 2.2279]], "atoms_A": [["Mo", 1.352, -0.459, 22.461]]}}, "run_times": ["r²SCAN relaxation between two leads, in our DFT code, 2 runs (45 to 46 atoms): 91 to 148 s each on 16 vCPUs (AMD EPYC, Intel Xeon).", "r²SCAN relaxation of a bicrystal and its third vector, in our DFT code, 4 runs (78 to 157 atoms): 107 to 781 s each on 32 vCPUs (AMD EPYC 9755, Intel Xeon).", "r²SCAN relaxation between two leads, in our DFT code (181 atoms): 30 s on one H100.", "r²SCAN transmission in our DFT code, 2 runs (139 to 277 atoms): 216 to 782 s each on one H100.", "PBEsol transmission in our DFT code, 2 runs (139 to 277 atoms): 205 to 614 s each on one H100.", "LAK transmission in our DFT code, 2 runs (139 to 277 atoms): 267 to 853 s each on one H100.", "r²SCAN transmission in our DFT code, 2 runs (69 to 70 atoms): 2,323 to 2,976 s each on 16 vCPUs (Intel Xeon 6975P-C).", "PBEsol transmission in our DFT code, 2 runs (69 to 70 atoms): 1,259 to 2,883 s each on 16 vCPUs (AMD EPYC, Intel Xeon Platinum 8488C).", "LAK transmission in our DFT code, 2 runs (69 to 70 atoms): 1,598 to 3,972 s each on 16 vCPUs (AMD EPYC, AMD EPYC 9755).", "r²SCAN relaxation between two leads, in our DFT code (91 atoms): 188 s on 32 vCPUs (Intel Xeon).", "r²SCAN relaxation of a bicrystal and its third vector, in our DFT code, 2 runs (39 to 40 atoms): 99 to 182 s each on 16 vCPUs (Intel Xeon Platinum 8488C)."]}